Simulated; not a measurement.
{"step": "CH3CH(CH2)OH* → CH3C(CH2)OH* + H*", "face": "Ni(111)", "about": "Part of a network of reactions for the thermal atomic layer deposition of Ni on itself. The slab was cut from the crystal at rev-vdW-DF2's lattice (a = 3.497 Å), and is 6.1 Å thick, with its lowest 50% of atoms held. It's a magnet in rev-vdW-DF2, with up to 0.7 μB on an atom, and the learned potentials that proposed its structures take no spin. In rev-vdW-DF2's tests of this slab with Cl, CO and an adatom, a finer k-mesh than the energies' moved an energy of adsorption by up to 0.01 eV (0.8%), a wider cell (where the site was the same) by 0.007 eV (0.4%), and more held layers by 0.01 eV (0.6%), where the percentages are of those energies' mean size. r²SCAN+rVV10 makes the clean slab a stronger magnet than rev-vdW-DF2 does (0.81 μB an atom against 0.65), and can stand apart on it: counted from CH₄ and H₂, it puts a C atom 0.48 eV higher, against at most 0.13 on the pure metals without spin.", "method": "Plane-wave PAW DFT in our DFT code. rev-vdW-DF2 made the structures and vibrations, from starts that learned potentials proposed, and r²SCAN+rVV10, optB88-vdW and RPBE are single points on those structures. optB88-vdW is close kin to rev-vdW-DF2, so their agreement shows little, and RPBE has no dispersion, so it binds large fragments too weakly. A star marks what is adsorbed. Each fragment is alone in its cell on a clean face, where a film that grows is crowded and rough. Energies are electronic, with no zero-point energy unless they say so. The slab is Ni64, with its lowest 32 atoms held, in a cell of 0.85 nm² by 25 Å, with a dipole correction. Its k-mesh is 2×2 shifted for structures and 3×3 shifted for energies, which are extrapolated from a Gaussian smearing of 0.2 eV. Each energy had a search for lower electronic states. rev-vdW-DF2's also tested for a magnet, and the other methods have spin only where it found one. Wavenumbers are with the slab held still, so by the reduced mass the stretch of a bond to one of its atoms is too low, by up to about half where that atom is much the lighter. Reactants and products are each at their lowest found, and apart, from runs that aren't among those timed here. Atoms count as bonded within 1.22 times the sum of their covalent radii plus 0.1 Å, and hollows of different stacking aren't told apart.", "search": "The learned potential PET-MAD began 18 scans and 40 guesses with the bonds half made, and refined the lowest, which it also tried at 24 other places. Another learned potential climbed from 32 copies of the lowest tops. DFT tried 2 of the lowest paths, and a lower one may exist. Moves between sites and conformers are taken to be faster than the step. One calculator jumped between all these structures, which is the likely cause of any warning on its trajectory's energy.", "known_errors": ["Against 15 barriers of small molecules on Ru, Rh, Ir and NiAl, derived from measurements (three are those of functionals that match molecular beams, one of them RPBE), the mean absolute error was 0.41 eV (46% of the mean size) in rev-vdW-DF2, 0.50 (55%) in r²SCAN+rVV10, 0.35 (39%) in optB88-vdW and 0.16 (18%) in RPBE. On average rev-vdW-DF2 put the 7 from the gas 0.56 eV (77%) too low, the 5 splittings on the surface 0.29 eV (31%) too low and the 3 recombinations 0.28 eV (22%) too high. In rev-vdW-DF2, 29 differences between them of over 0.2 eV (0.87 on average) were 58% off, and 86% had the right sign. So rev-vdW-DF2 missed our pass mark (0.2 eV and 25%, with differences under 50% off and 85% right in sign). RPBE met it. Trends between faces are barely tested. No measured case had a halogen, a precursor or a large ligand, or was on Mo or a silicide.", "A random 162 steps were searched again on PET-MAD alone, about three times as hard and from another seed. In rev-vdW-DF2 its top was over 0.1 eV lower (about 14% of a typical barrier) in 24, and that much higher in 11. Only 10 of the lower ones were converged saddles that lead to the products, and those were at most 0.5 eV lower.", "As a test of the program alone, VASP made r²SCAN+rVV10 single points on the same structures for 1099 steps of smaller fragments without spin. Its barriers differed from our DFT code's by a mean 0.004 eV (0.6% of their mean size), and by at most 0.03."], "outcome": "The top is a saddle that was converged on DFT's forces, with a negative curvature along its mode. DFT relaxations from its two sides gave the structures before and after it. Those could stop at 0.05 eV/Å, so either may be a shelf and no true minimum.", "top_above_the_reactants_eV": {"rev-vdW-DF2": 0.32, "r²SCAN+rVV10": 0.29, "optB88-vdW": 0.5, "RPBE": 0.64, "range": "0.35 eV, 80% of their mean size (0.21 eV without RPBE)"}, "reaction_energy_eV": {"rev-vdW-DF2": -0.41, "r²SCAN+rVV10": -0.35, "optB88-vdW": -0.25, "RPBE": -0.11, "range": "0.30 eV, 107% of their mean size (0.16 eV without RPBE)", "signs": "agree"}, "rates": {"about": "By transition-state theory, at kT/h over the highest in free energy of the top and the two sides, with no tunnelling, diffusion or count of equivalent paths. Where two fragments meet, a constant is per site, and is to be multiplied by both coverages. The adsorbate's atoms vibrate harmonically on a rigid slab, with imaginary modes and those under 50 cm⁻¹ raised to that, which understates the entropy of what is loosely bound.", "°C": [200, 300, 400], "forward": {"rev-vdW-DF2_zero_point_change_to_the_top_eV": -0.19, "rev-vdW-DF2_prefactor_over_the_top_at_300_°C_per_s": "3.1e+12", "log10_rate_constant_per_s": {"rev-vdW-DF2": [11.0, 11.4, 11.6], "r²SCAN+rVV10": [11.4, 11.6, 11.8], "optB88-vdW": [9.1, 9.8, 10.2], "RPBE": [7.7, 8.6, 9.2], "range": [3.7, 3.0, 2.6], "range_without_RPBE": [2.3, 1.8, 1.6]}}, "backward": {"rev-vdW-DF2_zero_point_change_to_the_top_eV": 0.0, "rev-vdW-DF2_prefactor_over_the_top_at_300_°C_per_s": "5.9e+12", "log10_rate_constant_per_s": {"rev-vdW-DF2": [4.9, 6.3, 7.3], "r²SCAN+rVV10": [5.9, 7.1, 8.0], "optB88-vdW": [4.7, 6.1, 7.1], "RPBE": [4.8, 6.2, 7.2], "range": [1.2, 1.0, 0.9], "range_without_RPBE": [1.2, 1.0, 0.9]}}}, "in_rev-vdW-DF2": {"apart": {"CH3CH(CH2)OH*": "C to 1 Ni; O to 1 Ni", "CH3C(CH2)OH*": "C to 3 Ni; C to 1 Ni", "H*": "H to 3 Ni"}, "along_the_path": {"before": {"eV_against_the_top_on_the_structures_mesh": -0.31, "parting_C4–H5_Å": 1.11, "bonded": "C to 1 Ni; O to 1 Ni"}, "top": {"eV_against_the_top_on_the_structures_mesh": 0.0, "parting_C4–H5_Å": 1.41, "bonded": "C to 3 Ni; C to 1 Ni; H to 1 Ni"}, "after": {"eV_against_the_top_on_the_structures_mesh": -0.54, "parting_C4–H5_Å": 2.3, "bonded": "C to 3 Ni; C to 1 Ni; H to 3 Ni"}}, "at_the_top": {"bonds_to_the_slab_Å": {"C1–Ni(s)": [2.09, 2.12, 2.24], "C4–Ni(s)": [2.09], "H5–Ni(s)": [1.58]}, "own_bonds_Å": {"C1–C4": 1.49, "C4–C6": 1.52, "C4–O10": 1.43}, "bader_charge_e": -0.28, "bader_charges_e": {"C1": -0.29, "C4": 0.37, "C6": 0.04, "O10": -1.04}, "work_function_eV": {"clean": 5.33, "with_it": 4.2}, "d_band_centre_of_the_bonded_atoms_when_clean_eV": -1.46, "moment_of_the_cell_μB": {"clean": 41.45, "with_it": 40.71}, "largest_move_of_a_slab_atom_Å": 0.09, "wavenumbers_cm-1": "686i 63 110 144 187 246 267 310 419 453 476 525 583 764 813 925 979 1011 1063 1094 1152 1271 1316 1353 1428 1434 1677 2625 2870 2936 3007 3019 3512", "structure_Å": "C1 0.00 0.00 1.64; H2 0.87 0.68 1.91; H3 -0.91 0.43 2.11; C4 0.30 -1.38 2.13; H5 -0.02 -2.46 1.28; C6 -0.48 -1.88 3.33; H7 -1.56 -1.79 3.13; H8 -0.22 -1.27 4.21; H9 -0.26 -2.93 3.54; O10 1.72 -1.51 2.26; H11 1.94 -2.46 2.42; Ni(s) 1.10 0.77 0.03; Ni(s) -0.17 -1.43 0.09; Ni(s) -1.40 0.73 0.05"}}, "run_times": ["a search for a fragment's poses with the learned potential PET-MAD (75 atoms): 461 s on 16 vCPUs (Intel Xeon).", "a search for a step's saddles with the learned potential PET-MAD (75 atoms): 1,250 s on 16 vCPUs (Intel Xeon).", "rev-vdW-DF2 search for a saddle and its ends in our DFT code, with the learned potential PET-MAD choosing the steps (75 atoms): 4,187 s on 16 vCPUs (Intel Xeon).", "rev-vdW-DF2 relaxation of a slab in our DFT code (64 atoms): 78 s on 16 vCPUs (AMD EPYC).", "rev-vdW-DF2 single point on a slab in our DFT code, with a search for lower electronic states, 3 runs (64 to 75 atoms): 123 to 237 s each on 16 vCPUs (AMD EPYC).", "r²SCAN+rVV10 single point on a slab in our DFT code, with a search for lower electronic states, 2 runs (64 to 75 atoms): 859 to 1,158 s each on 16 vCPUs (AMD EPYC, Intel Xeon).", "optB88-vdW single point on a slab in our DFT code, with a search for lower electronic states, 2 runs (64 to 75 atoms): 176 to 463 s each on 16 vCPUs (AMD EPYC, Intel Xeon).", "RPBE single point on a slab in our DFT code, with a search for lower electronic states, 2 runs (64 to 75 atoms): 126 to 187 s each on 16 vCPUs (AMD EPYC, Intel Xeon).", "searches for saddles and their ends with a learned potential, and not DFT (75 atoms): 30 s on one shared H100.", "rev-vdW-DF2 force constants of an adsorbate by finite differences in our DFT code, 2 runs (75 atoms): 856 to 3,017 s each on 16 vCPUs (AMD EPYC, Intel Xeon)."]}